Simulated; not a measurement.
{"formula": "KTl2ScCl6", "space_group": "R-3", "property": "spin–orbit splittings at the band edges", "method": {"name": "r²SCAN with spin–orbit coupling", "program": "dft", "known_error": "In our tests on 11 semiconductors with no atom heavier than tellurium, r²SCAN's split-off energies were typically 5% under the measured ones (in Carrier and Wei, arXiv:cond-mat/0403409), while its gaps are usually too narrow, and its spin splittings have had only one test against measurement (Sakano et al., arXiv:1205.3005)."}, "notes": ["The bands, and so the gap, were made self-consistent with spin–orbit coupling, with no atom moved.", "The crystal has an inversion, which with time reversal keeps every level twofold, so no band's spins are split.", "Coordinates of k are in the reciprocal axes of the conventional cell.", "The remaining notes are on the crystal's structure and ground state.", "The gap of a halide in r²SCAN+rVV10 is typically 25 to 35% too narrow, by our tests."], "caution": "The crystal's structure or ground state is in some doubt; see the notes after the results.", "structure": {"cell": {"a": 7.789, "c": 16.716}, "sites": [["K", "3a", 0, 0, 0], ["Tl", "6c", 0, 0, 0.2605], ["Sc", "3b", 0, 0, 0.5], ["Cl", "18f", 0.0482, 0.2805, 0.5862]], "relaxed_in": "r²SCAN+rVV10", "starting_structure": "a calculated one from the Alexandria database"}, "values": {"r²SCAN_gap_without_the_coupling_eV": 4.07, "r²SCAN_gap_with_the_coupling_eV": 4.0, "valence_top_at": "near k = (0, 0.01, 1.32)", "conduction_bottom_at": "Γ", "valence_spin_splitting_meV": 0, "valence_spin_splitting_coefficient_α_eV_Å": 0, "conduction_split_off_energy_eV": 0.1, "conduction_spin_splitting_meV": 0, "conduction_spin_splitting_coefficient_α_eV_Å": 0}, "ground_state": {"method": "r²SCAN+rVV10", "program": "dft", "energy_above_hull_meV_per_atom": 26, "magnetic_order": "none"}, "notes_on_the_results": {"notes": ["Without the coupling, the conduction edge at Γ has three levels within 79 meV. With it, the second pair of levels there lies 87 meV higher than the first, and the third 148 meV higher. That fits one threefold level which the crystal field has split, with a split-off energy of 103 meV, though the levels' orbitals weren't examined.", "Without the coupling, the valence edge isn't a threefold level that lies clear of the other bands, so it gets no split-off energy.", "The remaining notes are on the crystal's structure and ground state.", "The crystal's relaxation moved far from the starting structure.", "The crystal's relaxation began in space group R3 with 10 atoms in the primitive cell, and ended within 0.03 Å of the higher symmetry of space group R-3."]}, "run_times": {"this_property": ["r²SCAN single point, 2 runs (10 atoms): 9 s (50 k-points) and 15 s (162 k-points) on 4 vCPUs (Intel Xeon).", "r²SCAN single point with band energies, 3 runs (10 atoms, 50 k-points): from 13 s (bands at 7 k-points) to 22 s (bands at 46 k-points) on 4 vCPUs (Intel Xeon), summing to 51 s.", "r²SCAN+SOC single point with band energies (10 atoms, 50 k-points, with a search for the band edges over many further k-points): 15 s on 16 vCPUs (Intel Xeon).", "Together these used 9.0 vCPU-minutes."]}}